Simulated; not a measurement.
{"material": "monolayer MoSSe (Se side down) on ZrC(100)", "family": "contacts to monolayer semiconductors", "design": {"channel": "Se-down-MoSSe", "contact": "ZrC", "face": null}, "system": "monolayer MoSSe (Se side down) on ZrC(100)", "channel": "MoSSe (Se side down)", "contact": "ZrC", "contact_structure": "rock salt", "contact_face": "(100)", "method": "One unstrained sheet on a slab of the contact, relaxed in r²SCAN+rVV10 by our DFT code, with 0.1 eV of Gaussian smearing, from a structure that the learned potential PET-MAD had chosen and relaxed. The free sheet's HSE06 band edges, with spin–orbit shifts from r²SCAN in VASP, are placed by the electrostatic potential at the sheet's innermost atoms. The values are the cells' weighted mean.", "check_against_measurements": {"summary": "Against published spectra of 18 monolayers on clean conductors (such as those of Bruix et al.), hole barriers were 0.20 eV off (root mean square, and 0.64 at worst), and the change from one channel to another 0.13 eV off, while three monolayer transistors' electron barriers (Xing et al. and Liu et al.) were 0.16 to 0.63 eV under the calculated ones. The change from one contact to another is much less sure: in those spectra it was 0.23 eV off, no better than predicting no change (0.20), and in devices, mostly of thicker flakes that were calculated as one sheet, it was 0.34 eV off against 0.42, a gain that rests on one laboratory's series, with only 5 of 14 large calculated changes measured at half their size or more. One more measured contact gave no result, as its relaxation didn't settle. A later comparison, with one spectrum each of MoSSe, WSSe, PtTe₂, phosphorene, arsenene and PbI₂ (such as that of Sakano et al.), was worse: their hole barriers were 0.38 eV off (0.73 for phosphorene), and a change of channel 0.41 eV, against 0.73 for predicting none. Beyond those, only the dichalcogenides of Mo and W, PtSe₂, InSe and GaSe were compared. The other properties, the metallic compounds and most of the other contacts weren't.", "properties": {"electron barrier": {"bar": "missed, with an error of 0.23 eV in a change of contact in spectra, against 0.20 for predicting no change, though it met the bar in devices and, over all the spectra, for a change of channel", "least_change_taken_as_resolved": "0.45 eV"}, "hole barrier": {"bar": "missed, with an error of 0.23 eV in a change of contact in spectra, against 0.20 for predicting no change, though it met the bar in devices and, over all the spectra, for a change of channel", "least_change_taken_as_resolved": "0.45 eV"}}, "failed": {"a barrier's change between two contacts, against spectra": "an error in a change of 0.23 eV, against a bar of 0.40 and 0.20 for predicting no change, though it beat that against devices"}}, "limits": "This is an ideal, clean and static contact to an undoped sheet, unlike a metal that is evaporated straight onto one. The free sheet's edges are moved rigidly, which leaves out the contact's screening of the gap and the mixing of their states. Barriers read from transistors can be far lower. Only pure Fe, Co and Ni have spin, and no charge density wave is looked for, though a contact's free top layer can relax into one. The sheet can shift one thin slab's work function by up to about 0.3 eV.", "notes": ["its edges are moved with the potential at its middle, so once carriers enter a band that lies on one side, the barriers can be off by about 0.3 eV"], "caution": "Some of these results are doubtful; see the notes after them.", "definitions": "The electron barrier is the sheet's conduction edge less the Fermi level, and the hole barrier the Fermi level less its valence edge. The spacing is between the two facing planes of atoms. The work of separation parts the two without letting either relax.", "free_sheet": {"structure": "Janus 2H", "lattice_A": [3.237, 3.237], "ionisation_energy_eV": 5.588, "electron_affinity_eV": 3.641}, "values": {"electron_barrier_eV": 0.47, "hole_barrier_eV": 1.477, "work_function_of_slab_underside_eV": 4.029, "vacuum_level_change_on_adding_sheet_eV": 0.825, "rigid_work_of_separation_J_per_m2": 0.559, "spacing_between_outer_planes_A": 3.13}, "cells": [{"contact_thickness": "4 planes", "contact_strains": [0.0114, -0.0267], "area_A2": 54.43, "weight": 0.5, "values": {"electron_barrier_eV": 0.402, "hole_barrier_eV": 1.545, "work_function_of_slab_underside_eV": 3.964, "vacuum_level_change_on_adding_sheet_eV": 0.822, "rigid_work_of_separation_J_per_m2": 0.56, "spacing_between_outer_planes_A": 3.129}, "largest_force_eV_per_A": 0.032, "structure_from_learned_potential": {"cell_A": [[3.237, 0.0, 0.0], [0.0, 16.818, 0.0], [0.0, 0.0, 27.661]], "symbols": ["Mo", "S", "Se", "Mo", "S", "Se", "Mo", "S", "Se", "Mo", "S", "Se", "Mo", "S", "Se", "Mo", "S", "Se", "Zr", "Zr", "Zr", "Zr", "Zr", "C", "C", "C", "C", "C", "Zr", "Zr", "Zr", "Zr", "Zr", "C", "C", "C", "C", "C", "Zr", "Zr", "Zr", "Zr", "Zr", "C", "C", "C", "C", "C", "Zr", "Zr", "Zr", "Zr", "Zr", "C", "C", "C", "C", "C"], "positions_A": [[0.965, 7.129, 18.97], [0.948, 8.931, 20.594], [0.942, 9.065, 17.389], [2.565, 9.928, 19.1], [2.576, 11.779, 20.661], [2.585, 11.801, 17.443], [0.96, 12.714, 19.124], [0.95, 14.633, 20.596], [0.944, 14.52, 17.388], [2.569, 15.513, 19.024], [2.582, 17.442, 20.469], [2.595, 17.31, 17.253], [0.965, 18.318, 18.897], [0.945, 20.204, 20.404], [0.934, 20.181, 17.197], [2.561, 21.14, 18.873], [2.58, 22.96, 20.465], [2.593, 23.068, 17.25], [0.006, 13.456, 14.015], [0.007, 10.087, 14.017], [-0.009, 6.721, 14.019], [0.013, 3.363, 14.017], [-0.011, 0.004, 14.018], [1.626, 15.144, 14.012], [1.61, 11.773, 14.018], [1.627, 8.403, 14.013], [1.616, 5.045, 14.005], [1.619, 1.687, 14.004], [1.618, 15.136, 11.706], [1.618, 11.773, 11.706], [1.618, 8.409, 11.706], [1.618, 5.046, 11.706], [1.618, 1.682, 11.706], [0.0, 0.0, 11.739], [0.0, 13.454, 11.739], [0.0, 10.091, 11.739], [0.0, 6.727, 11.739], [0.0, 3.364, 11.739], [0.0, 0.0, 9.377], [0.0, 13.454, 9.377], [0.0, 10.091, 9.377], [0.0, 6.727, 9.377], [0.0, 3.364, 9.377], [1.618, 1.682, 9.336], [1.618, 15.136, 9.336], [1.618, 11.773, 9.336], [1.618, 8.409, 9.336], [1.618, 5.046, 9.336], [1.618, 1.682, 7.071], [1.618, 15.136, 7.071], [1.618, 11.773, 7.071], [1.618, 8.409, 7.071], [1.618, 5.046, 7.071], [3.237, 3.364, 7.0], [3.237, 0.0, 7.0], [3.237, 13.454, 7.0], [3.237, 10.091, 7.0], [3.237, 6.727, 7.0]]}, "structure_after_dft": {"cell_A": [[3.237, 0.0, 0.0], [0.0, 16.818, 0.0], [0.0, 0.0, 27.661]], "symbols": ["Mo", "S", "Se", "Mo", "S", "Se", "Mo", "S", "Se", "Mo", "S", "Se", "Mo", "S", "Se", "Mo", "S", "Se", "Zr", "Zr", "Zr", "Zr", "Zr", "C", "C", "C", "C", "C", "Zr", "Zr", "Zr", "Zr", "Zr", "C", "C", "C", "C", "C", "Zr", "Zr", "Zr", "Zr", "Zr", "C", "C", "C", "C", "C", "Zr", "Zr", "Zr", "Zr", "Zr", "C", "C", "C", "C", "C"], "positions_A": [[0.955, 7.136, 18.875], [0.929, 8.917, 20.522], [0.918, 9.094, 17.31], [2.545, 9.93, 19.053], [2.562, 11.793, 20.6], [2.57, 11.801, 17.385], [0.944, 12.726, 19.07], [0.929, 14.672, 20.484], [0.917, 14.498, 17.272], [2.548, 15.524, 18.906], [2.571, 17.467, 20.31], [2.586, 17.306, 17.092], [0.953, 18.328, 18.746], [0.921, 20.209, 20.245], [0.904, 20.2, 17.035], [2.537, 21.152, 18.734], [2.571, 22.947, 20.343], [2.585, 23.103, 17.123], [0.006, 13.458, 14.055], [0.012, 10.088, 14.054], [-0.019, 6.72, 14.068], [0.024, 3.362, 14.061], [-0.016, 0.005, 14.066], [1.63, 15.144, 14.087], [1.612, 11.773, 14.091], [1.625, 8.403, 14.089], [1.621, 5.043, 14.083], [1.615, 1.686, 14.082], [1.618, 15.136, 11.755], [1.618, 11.773, 11.755], [1.618, 8.409, 11.755], [1.618, 5.046, 11.755], [1.618, 1.682, 11.755], [0.0, 0.0, 11.778], [0.0, 13.454, 11.778], [0.0, 10.091, 11.778], [0.0, 6.727, 11.778], [0.0, 3.364, 11.778], [0.0, 0.0, 9.426], [0.0, 13.454, 9.426], [0.0, 10.091, 9.426], [0.0, 6.727, 9.426], [0.0, 3.364, 9.426], [1.618, 1.682, 9.394], [1.618, 15.136, 9.394], [1.618, 11.773, 9.394], [1.618, 8.409, 9.394], [1.618, 5.046, 9.394], [1.618, 1.682, 7.131], [1.618, 15.136, 7.131], [1.618, 11.773, 7.131], [1.618, 8.409, 7.131], [1.618, 5.046, 7.131], [3.237, 3.364, 7.072], [3.237, 0.0, 7.072], [3.237, 13.454, 7.072], [3.237, 10.091, 7.072], [3.237, 6.727, 7.072]]}}, {"contact_thickness": "5 planes", "contact_strains": [0.0114, -0.0267], "area_A2": 54.43, "weight": 0.5, "values": {"electron_barrier_eV": 0.538, "hole_barrier_eV": 1.409, "work_function_of_slab_underside_eV": 4.095, "vacuum_level_change_on_adding_sheet_eV": 0.828, "rigid_work_of_separation_J_per_m2": 0.558, "spacing_between_outer_planes_A": 3.13}, "largest_force_eV_per_A": 0.035, "structure_from_learned_potential": {"cell_A": [[3.237, 0.0, 0.0], [0.0, 16.818, 0.0], [0.0, 0.0, 30.03]], "symbols": ["Mo", "S", "Se", "Mo", "S", "Se", "Mo", "S", "Se", "Mo", "S", "Se", "Mo", "S", "Se", "Mo", "S", "Se", "Zr", "Zr", "Zr", "Zr", "Zr", "C", "C", "C", "C", "C", "Zr", "Zr", "Zr", "Zr", "Zr", "C", "C", "C", "C", "C", "Zr", "Zr", "Zr", "Zr", "Zr", "C", "C", "C", "C", "C", "Zr", "Zr", "Zr", "Zr", "Zr", "C", "C", "C", "C", "C", "Zr", "Zr", "Zr", "Zr", "Zr", "C", "C", "C", "C", "C"], "positions_A": [[0.95, 7.127, 21.345], [0.934, 8.932, 22.965], [0.927, 9.06, 19.76], [2.55, 9.925, 21.471], [2.561, 11.777, 23.03], [2.57, 11.799, 19.812], [0.946, 12.712, 21.493], [0.936, 14.63, 22.967], [0.93, 14.521, 19.759], [2.554, 15.511, 21.397], [2.566, 17.438, 22.846], [2.579, 17.311, 19.63], [0.95, 18.316, 21.275], [0.93, 20.202, 22.784], [0.919, 20.179, 19.576], [2.546, 21.138, 21.253], [2.564, 22.96, 22.842], [2.577, 23.063, 19.627], [0.006, 13.456, 16.382], [0.006, 10.087, 16.384], [-0.009, 6.721, 16.385], [0.012, 3.363, 16.384], [-0.01, 0.004, 16.384], [1.626, 15.145, 16.385], [1.608, 11.773, 16.39], [1.628, 8.403, 16.385], [1.616, 5.044, 16.379], [1.618, 1.687, 16.377], [1.618, 15.136, 14.073], [1.618, 11.773, 14.073], [1.618, 8.409, 14.073], [1.618, 5.046, 14.073], [1.618, 1.682, 14.073], [0.0, 0.0, 14.109], [0.0, 13.454, 14.109], [0.0, 10.091, 14.109], [0.0, 6.727, 14.109], [0.0, 3.364, 14.109], [0.0, 0.0, 11.723], [0.0, 13.454, 11.723], [0.0, 10.091, 11.723], [0.0, 6.727, 11.723], [0.0, 3.364, 11.723], [1.618, 1.682, 11.716], [1.618, 15.136, 11.716], [1.618, 11.773, 11.716], [1.618, 8.409, 11.716], [1.618, 5.046, 11.716], [1.618, 1.682, 9.385], [1.618, 15.136, 9.385], [1.618, 11.773, 9.385], [1.618, 8.409, 9.385], [1.618, 5.046, 9.385], [3.237, 3.364, 9.349], [3.237, 0.0, 9.349], [3.237, 13.454, 9.349], [3.237, 10.091, 9.349], [3.237, 6.727, 9.349], [0.0, 3.364, 7.079], [0.0, 0.0, 7.079], [0.0, 13.454, 7.079], [0.0, 10.091, 7.079], [0.0, 6.727, 7.079], [1.618, 5.046, 7.0], [1.618, 1.682, 7.0], [1.618, 15.136, 7.0], [1.618, 11.773, 7.0], [1.618, 8.409, 7.0]]}, "structure_after_dft": {"cell_A": [[3.237, 0.0, 0.0], [0.0, 16.818, 0.0], [0.0, 0.0, 30.03]], "symbols": ["Mo", "S", "Se", "Mo", "S", "Se", "Mo", "S", "Se", "Mo", "S", "Se", "Mo", "S", "Se", "Mo", "S", "Se", "Zr", "Zr", "Zr", "Zr", "Zr", "C", "C", "C", "C", "C", "Zr", "Zr", "Zr", "Zr", "Zr", "C", "C", "C", "C", "C", "Zr", "Zr", "Zr", "Zr", "Zr", "C", "C", "C", "C", "C", "Zr", "Zr", "Zr", "Zr", "Zr", "C", "C", "C", "C", "C", "Zr", "Zr", "Zr", "Zr", "Zr", "C", "C", "C", "C", "C"], "positions_A": [[0.943, 7.133, 21.241], [0.917, 8.914, 22.889], [0.907, 9.093, 19.678], [2.533, 9.928, 21.421], [2.55, 11.791, 22.967], [2.557, 11.798, 19.752], [0.932, 12.724, 21.437], [0.917, 14.672, 22.849], [0.905, 14.494, 19.637], [2.536, 15.522, 21.271], [2.559, 17.466, 22.673], [2.574, 17.302, 19.456], [0.941, 18.326, 21.109], [0.909, 20.206, 22.608], [0.892, 20.199, 19.399], [2.525, 21.15, 21.098], [2.559, 22.944, 22.708], [2.573, 23.103, 19.489], [0.006, 13.458, 16.418], [0.011, 10.088, 16.418], [-0.018, 6.72, 16.431], [0.022, 3.362, 16.426], [-0.016, 0.005, 16.43], [1.628, 15.144, 16.454], [1.612, 11.773, 16.458], [1.624, 8.402, 16.456], [1.621, 5.042, 16.449], [1.615, 1.686, 16.448], [1.618, 15.136, 14.117], [1.618, 11.773, 14.117], [1.618, 8.409, 14.117], [1.618, 5.046, 14.117], [1.618, 1.682, 14.117], [0.0, 0.0, 14.148], [0.0, 13.454, 14.148], [0.0, 10.091, 14.148], [0.0, 6.727, 14.148], [0.0, 3.364, 14.148], [0.0, 0.0, 11.772], [0.0, 13.454, 11.772], [0.0, 10.091, 11.772], [0.0, 6.727, 11.772], [0.0, 3.364, 11.772], [1.618, 1.682, 11.766], [1.618, 15.136, 11.766], [1.618, 11.773, 11.766], [1.618, 8.409, 11.766], [1.618, 5.046, 11.766], [1.618, 1.682, 9.426], [1.618, 15.136, 9.426], [1.618, 11.773, 9.426], [1.618, 8.409, 9.426], [1.618, 5.046, 9.426], [3.237, 3.364, 9.39], [3.237, 0.0, 9.39], [3.237, 13.454, 9.39], [3.237, 10.091, 9.39], [3.237, 6.727, 9.39], [0.0, 3.364, 7.13], [0.0, 0.0, 7.13], [0.0, 13.454, 7.13], [0.0, 10.091, 7.13], [0.0, 6.727, 7.13], [1.618, 5.046, 7.069], [1.618, 1.682, 7.069], [1.618, 15.136, 7.069], [1.618, 11.773, 7.069], [1.618, 8.409, 7.069]]}}], "notes_on_the_results": {"notes": ["the sheet is polar, so its ionisation energy and affinity are those of the side that faces the contact; on the free sheet's far side the vacuum level differs from that side's by +0.74 eV, in r²SCAN", "some of the sheet's atoms lie about a bond's length from the contact's, so mixed states may lie in its gap"]}, "run_times": ["starting structure from the learned potential PET-MAD, 2 runs (58 to 68 atoms): 39 to 46 s each on 16 vCPUs (AMD EPYC, Intel Xeon).", "r²SCAN+rVV10 relaxation in our DFT code, 2 runs (58 to 68 atoms): 264 to 309 s each on 16 vCPUs (AMD EPYC).", "r²SCAN+rVV10 single point in our DFT code (58 atoms): 94 s on 16 vCPUs (AMD EPYC).", "r²SCAN+rVV10 single points on the whole and its two parts in our DFT code, 2 runs (58 to 68 atoms): 164 to 182 s each on 16 vCPUs (AMD EPYC).", "r²SCAN+rVV10 single point in our DFT code (68 atoms): 60 s on 60 vCPUs (AMD EPYC)."]}